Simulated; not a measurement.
{"material": "Cmcm TiSi₂(010) on P6₃/mmc MnBi(10-10)", "family": "joints between two conductors", "design": {"substrate": "MnBi", "film": "TiSi2 Cmcm", "fit": 1}, "method": "One abrupt interface between two stoichiometric slabs in vacuum, at 0 K, with the film strained to the substrate. Indices are on the axes of each space group's standard setting. Each crystal was relaxed beforehand in r²SCAN+rVV10 in VASP. The learned potential PET-MAD ranked its faces and endings, and with D3 chose the arrangement, and but for magnetic metals and some other magnets set the film's thinning and inner displacements and each slab's far face, which DFT holds as they are. r²SCAN+rVV10 in our DFT code (PAW, 480 eV, dipole correction) relaxed up to 6 Å on each side of the interface, and the same atoms of each slab alone, for up to three pairs of endings. The values are those of the pair with the highest work of separation less the cost of its two cuts, which is the potential's less what the bare slabs gain in DFT.", "check_against_measurements": {"summary": "The works were compared with published values for 30 pairs. The 6 pairs of solid elements, whose values rest on estimated surface energies, were 0.27 J/m² off (root mean square), but the 24 of a metal on a carbide, nitride or boride, mostly measured as liquid drops and then raised by 28% (the median by which the solid metals' calculated surface energies exceed their liquids' measured surface tensions), were 1.3 J/m² too high on average, and their differences hardly beat predicting none (1.15 against 1.26 J/m²). The work functions of 41 faces, nearly all of elements, were 0.31 eV off, and 0.11 eV too low on average. Works between other compounds, and the distance, are unchecked. About a fifth of the library was added after this comparison: most of its magnets, ordered alloys and semimetals, every crystal of over 24 atoms, and those with Pr, Nd or a noble gas.", "properties": {"work of separation": {"bar": "missed, with an error in a change of 1.18 J/m², against a bar of 0.45 and 1.44 for predicting no change", "least_change_taken_as_resolved": "1.45 J/m²"}, "contact potential": {"bar": "missed, with an error in a change of 0.41 eV, against a bar of 0.30 and 0.82 for predicting no change", "least_change_taken_as_resolved": "0.45 eV"}}}, "warnings": ["r²SCAN often makes a magnetic metal's moments too large, as it may MnBi's.", "Nothing tests how far the two crystals would react in time, or whether this interface could be grown. Other faces, endings or oxygen contents can give very different values."], "caution": "Some of these results are doubtful; see the notes after them.", "substrate": {"formula": "MnBi", "space_group": "P6_3/mmc", "lattice_lengths_A": [4.28, 4.28, 5.998], "face": "(10-10)", "cells_in_the_ending": 1, "outer_planes_before_relaxing": "Bi, Mn₂ at 1.2 Å, Bi at 2.5 Å", "on_the_relaxed_bare_face": "each element's outermost atom lies at a depth of 0.0 Å for Bi and 1.3 Å for Mn", "bare_work_function_eV": 4.38}, "film": {"formula": "TiSi2", "space_group": "Cmcm", "lattice_lengths_A": [3.522, 13.501, 3.563], "face": "(010)", "cells_in_the_ending": 1, "outer_planes_before_relaxing": "Ti, Si at 0.6 Å, Si at 2.2 Å, Ti at 2.8 Å", "on_the_relaxed_bare_face": "each element's outermost atom lies at a depth of 0.0 Å for Ti and 0.2 Å for Si", "note": "The lattice lengths are the unstrained crystal's, and the bare levels the strained film's.", "bare_work_function_eV": 3.61}, "fit": "6 cells of TiSi₂(010) on 3 of MnBi(10-10), with [001] along [1-21-3], in 77.0 Å² and 120 atoms; the film is strained by +3.4% and −1.1% in the plane and −0.2% along its normal", "values": {"work_of_separation_J_per_m2": 1.7, "shortest_distance_across_A": 2.53, "contact_potential_eV": -0.76}, "standard_errors": {}, "definitions": {"work_of_separation_J_per_m2": "The energy to part the interface into two relaxed slabs, with the film still strained.", "shortest_distance_across_A": "The shortest distance between an atom of the substrate and one of the film.", "contact_potential_eV": "The film's work function less the substrate's, on the bare faces that join."}, "search": ["the learned potential PET-MAD, with D3's dispersion, relaxed 30 placings of 3 pairs of endings, and has a work of separation of 2.14 J/m² for this one", "MnBi ends, before relaxing and in one cell of its face, in Bi, Mn₂ at 1.2 Å, Bi at 2.5 Å", "TiSi₂ ends, before relaxing and in one cell of its face, in Ti, Si at 0.6 Å, Si at 2.2 Å, Ti at 2.8 Å", "the potential has no spin, and was given Ti in place of Mn", "in the search, magnetic MnBi kept its bulk's structure throughout"], "other_endings": ["in the same DFT with TiSi₂ ending in Si, Ti at 0.6 Å, Si₂ at 2.6 Å, which ranks 0.26 J/m² behind: contact potential −0.15 eV and work of separation 1.30 J/m², with a bare work function of 4.23 eV for TiSi₂ and Si–Mn nearest across (its joined cell's furthest atom, of Si, moved 1.95 Å; less sure, for a rearranged joined cell and the start of a reaction or of mixing)", "in the same DFT with TiSi₂ ending in Si₂, Ti at 2.0 Å, Si at 2.6 Å, which ranks 0.35 J/m² behind: contact potential +0.91 eV and work of separation 1.35 J/m², with a bare work function of 5.29 eV for TiSi₂ and Si–Mn nearest across (its joined cell's furthest atom, of Si, moved 2.34 Å; less sure, for a rearranged joined cell and the start of a reaction or of mixing)"], "bonding": "shortest distance across 2.53 Å (Si–Mn, the film's atom first); contacts within 1.17 times their covalent radii and 0.7 Å of both atoms' shortest: Si–Mn 5.2 per nm² at 2.53–2.57 Å, Si–Bi 2.6 per nm² at 2.80–2.81 Å, Ti–Bi 13.0 per nm² at 2.90–3.46 Å, Ti–Mn 7.8 per nm² at 3.04–3.35 Å", "magnetism": ["bulk MnBi is ferromagnetic, with 4.0 µB on Mn and 3.9 µB for each formula unit, which came lowest from 6 collinear starts in VASP's r²SCAN before it was relaxed, by 113 meV for each magnetic atom; longer and non-collinear orders weren't tried, and the real crystal's may differ", "in our DFT code's spheres, which differ from VASP's, its magnetic atoms nearest the interface have 3.8 to 4.0 µB on Mn, against 4.2 µB on Mn at the bare face; inside the slab they have 4.1 µB on Mn", "with spins started as in the bulk, the joined cell has 92.6 µB, and its parts 93.9"], "moments_of_the_structures_atoms_bohr_magnetons": [-0.24, 4.2, 4.2, -0.17, -0.17, 4.07, 4.07, -0.18, -0.16, 4.08, 4.11, -0.18, -0.16, 4.05, 4.05, -0.09, -0.25, 4.2, 4.2, -0.17, -0.17, 4.07, 4.07, -0.17, -0.17, 4.11, 4.08, -0.18, -0.16, 3.79, 3.76, -0.05, -0.25, 4.2, 4.2, -0.17, -0.17, 4.07, 4.07, -0.17, -0.17, 4.08, 4.08, -0.18, -0.19, 3.76, 3.79, -0.05, -0.0, 0.0, 0.0, 0.0, 0.0, 0.0, -0.0, 0.0, 0.0, 0.0, -0.06, -0.06, 0.0, 0.0, 0.0, -0.0, 0.0, 0.0, 0.0, 0.0, 0.01, -0.0, 0.0, -0.04, 0.0, 0.0, 0.0, -0.0, 0.0, 0.0, 0.0, 0.0, -0.01, 0.0, 0.0, -0.06, 0.0, 0.0, 0.0, 0.0, -0.0, 0.0, -0.0, -0.0, -0.01, -0.0, -0.06, -0.11, 0.0, 0.0, 0.0, 0.0, -0.0, -0.0, -0.0, 0.0, 0.01, -0.0, -0.0, -0.06, -0.0, -0.0, 0.0, -0.0, 0.0, 0.01, -0.0, 0.0, 0.0, 0.0, -0.0, -0.12], "structure": {"cell_A": [[4.28, 5.998, 0.0], [-8.56, 5.998, 0.0], [0.0, 0.0, 40.32]], "symbols": "Bi Mn Mn Bi Bi Mn Mn Bi Bi Mn Mn Bi Bi Mn Mn Bi Bi Mn Mn Bi Bi Mn Mn Bi Bi Mn Mn Bi Bi Mn Mn Bi Bi Mn Mn Bi Bi Mn Mn Bi Bi Mn Mn Bi Bi Mn Mn Bi Si Si Ti Si Si Ti Si Si Ti Si Si Ti Si Si Ti Si Si Ti Si Si Ti Si Si Ti Si Si Ti Si Si Ti Si Si Ti Si Si Ti Si Si Ti Si Si Ti Si Si Ti Si Si Ti Si Si Ti Si Si Ti Si Si Ti Si Si Ti Si Si Ti Si Si Ti Si Si Ti Si Si Ti", "substrate_atoms": 48, "positions_from_the_learned_potential_A": [[-4.28, 7.5, 6.67], [-2.14, 6.0, 7.9], [-2.14, 9.0, 7.9], [-4.28, 4.5, 9.14], [-2.14, 7.5, 10.37], [-0.0, 6.0, 11.61], [-0.0, 9.0, 11.61], [-2.14, 10.5, 12.84], [-4.28, 7.5, 14.08], [-2.14, 6.0, 15.32], [-2.14, 9.0, 15.32], [-4.28, 4.5, 16.55], [-2.14, 7.5, 17.79], [-4.28, 6.0, 19.02], [-4.28, 9.0, 19.02], [-2.14, 10.5, 20.26], [0.0, 1.5, 6.67], [-6.42, 6.0, 7.9], [2.14, 3.0, 7.9], [-4.28, 10.5, 9.14], [-6.42, 7.5, 10.37], [-4.28, 6.0, 11.61], [-4.28, 9.0, 11.61], [2.14, 4.5, 12.84], [0.0, 1.5, 14.08], [-6.42, 6.0, 15.32], [2.14, 3.0, 15.32], [-4.28, 10.5, 16.55], [-6.42, 7.5, 17.79], [0.0, 0.0, 19.02], [0.0, 3.0, 19.02], [2.14, 4.5, 20.26], [0.0, 7.5, 6.67], [2.14, 6.0, 7.9], [-2.14, 3.0, 7.9], [-0.0, 4.5, 9.14], [-2.14, 1.5, 10.37], [4.28, 6.0, 11.61], [-0.0, 3.0, 11.61], [-2.14, 4.5, 12.84], [0.0, 7.5, 14.08], [2.14, 6.0, 15.32], [-2.14, 3.0, 15.32], [-0.0, 4.5, 16.55], [-2.14, 1.5, 17.79], [0.0, 6.0, 19.02], [-4.28, 3.0, 19.02], [-2.14, 4.5, 20.26], [-6.8, 6.97, 33.65], [1.4, 3.47, 33.63], [0.33, 1.97, 31.63], [-5.73, 8.47, 31.11], [-1.1, 2.98, 29.54], [1.4, 3.48, 28.92], [0.33, 1.98, 26.96], [-5.74, 8.47, 26.91], [-6.78, 6.95, 24.99], [1.27, 3.32, 24.15], [0.3, 1.71, 21.19], [-0.02, 4.46, 22.18], [-4.66, 9.97, 33.65], [3.54, 6.47, 33.63], [2.47, 4.97, 31.63], [-3.59, 11.47, 31.11], [1.04, 5.97, 29.54], [3.54, 6.47, 28.92], [2.47, 4.97, 26.98], [-3.6, 11.48, 26.91], [-4.7, 9.98, 24.97], [-0.68, 0.65, 24.21], [2.42, 5.02, 23.01], [2.11, 7.47, 22.1], [-1.1, 2.98, 33.65], [-1.45, 5.47, 33.63], [-2.52, 3.97, 31.63], [-0.03, 4.48, 31.11], [-3.95, 4.98, 29.54], [-1.45, 5.47, 28.92], [-2.52, 3.98, 26.98], [-0.03, 4.47, 26.93], [-1.14, 3.02, 25.01], [-1.32, 5.61, 24.15], [-2.47, 3.93, 23.0], [-2.82, 6.5, 22.23], [1.04, 5.97, 33.65], [0.69, 8.47, 33.63], [-0.38, 6.97, 31.63], [2.11, 7.47, 31.11], [-1.81, 7.97, 29.54], [0.69, 8.47, 28.92], [-0.38, 6.97, 26.96], [2.11, 7.47, 26.92], [1.08, 5.92, 25.01], [0.63, 8.29, 24.22], [-0.35, 7.28, 21.16], [-0.68, 9.47, 22.36], [-3.95, 4.97, 33.65], [-4.3, 7.47, 33.63], [-5.38, 5.97, 31.63], [-2.88, 6.47, 31.11], [-6.8, 6.97, 29.54], [-4.31, 7.47, 28.92], [-5.37, 5.97, 26.98], [-2.88, 6.48, 26.91], [-3.92, 4.97, 24.97], [-4.31, 7.48, 24.34], [-5.38, 6.01, 22.77], [-5.79, 8.45, 22.22], [-1.81, 7.97, 33.65], [-2.16, 10.47, 33.63], [-3.24, 8.97, 31.63], [-0.74, 9.47, 31.11], [-4.66, 9.97, 29.54], [-2.17, 10.47, 28.92], [-3.24, 8.98, 26.98], [-0.73, 9.47, 26.91], [-1.84, 7.99, 24.99], [-2.17, 10.47, 24.35], [-3.23, 8.94, 22.76], [-3.66, 11.47, 22.34]], "relaxed_positions_A": [[-4.28, 7.5, 6.67], [-2.14, 6.0, 7.9], [-2.14, 9.0, 7.9], [-4.28, 4.5, 9.14], [-2.14, 7.5, 10.37], [0.0, 6.0, 11.61], [0.0, 9.0, 11.61], [-2.14, 10.5, 12.84], [-4.28, 7.5, 14.08], [-2.16, 5.97, 15.32], [-2.15, 8.99, 15.35], [-4.29, 4.45, 16.63], [-2.16, 7.4, 17.81], [-4.32, 6.11, 19.16], [-4.24, 8.89, 19.18], [-2.14, 10.5, 19.87], [0.0, 1.5, 6.67], [-6.42, 6.0, 7.9], [2.14, 3.0, 7.9], [-4.28, 10.5, 9.14], [-6.42, 7.5, 10.37], [-4.28, 6.0, 11.61], [-4.28, 9.0, 11.61], [2.14, 4.5, 12.84], [0.0, 1.5, 14.08], [-6.41, 6.0, 15.35], [2.16, 3.03, 15.32], [-4.28, 10.54, 16.64], [-6.41, 7.6, 17.81], [0.1, 0.38, 19.34], [0.01, 3.07, 19.19], [2.33, 4.63, 20.12], [0.0, 7.5, 6.67], [2.14, 6.0, 7.9], [-2.14, 3.0, 7.9], [0.0, 4.5, 9.14], [-2.14, 1.5, 10.37], [4.28, 6.0, 11.61], [0.0, 3.0, 11.61], [-2.14, 4.5, 12.84], [0.0, 7.5, 14.08], [2.15, 6.0, 15.34], [-2.15, 3.0, 15.34], [-0.0, 4.5, 16.6], [-2.15, 1.5, 17.82], [-0.02, 5.91, 19.19], [-4.39, 2.6, 19.35], [-2.35, 4.36, 20.11], [-6.8, 6.98, 33.58], [1.41, 3.48, 33.55], [0.33, 1.98, 31.56], [-5.73, 8.48, 31.04], [-1.09, 2.98, 29.47], [1.4, 3.48, 28.85], [0.33, 1.99, 26.89], [-5.74, 8.48, 26.84], [-6.77, 6.96, 24.9], [1.28, 3.33, 24.04], [0.35, 1.89, 21.4], [-0.02, 4.48, 22.05], [-4.66, 9.98, 33.58], [3.55, 6.48, 33.55], [2.47, 4.98, 31.56], [-3.59, 11.48, 31.04], [1.05, 5.98, 29.47], [3.54, 6.48, 28.85], [2.47, 4.98, 26.9], [-3.6, 11.48, 26.84], [-4.67, 9.99, 24.87], [-0.64, 0.65, 24.06], [2.43, 5.01, 22.9], [2.12, 7.48, 22.03], [-1.09, 2.98, 33.58], [-1.44, 5.48, 33.55], [-2.52, 3.98, 31.56], [-0.02, 4.48, 31.04], [-3.94, 4.98, 29.47], [-1.45, 5.48, 28.85], [-2.52, 3.98, 26.9], [-0.02, 4.48, 26.84], [-1.14, 3.02, 24.91], [-1.33, 5.63, 24.05], [-2.47, 3.95, 22.89], [-2.85, 6.49, 22.14], [1.05, 5.98, 33.58], [0.7, 8.48, 33.55], [-0.38, 6.98, 31.56], [2.12, 7.48, 31.04], [-1.8, 7.98, 29.47], [0.69, 8.48, 28.85], [-0.37, 6.97, 26.89], [2.12, 7.48, 26.84], [1.09, 5.94, 24.91], [0.6, 8.31, 24.06], [-0.39, 7.08, 21.4], [-0.7, 9.51, 22.19], [-3.95, 4.98, 33.58], [-4.3, 7.48, 33.55], [-5.37, 5.98, 31.56], [-2.88, 6.48, 31.04], [-6.8, 6.98, 29.47], [-4.3, 7.48, 28.85], [-5.37, 5.98, 26.9], [-2.87, 6.47, 26.84], [-3.93, 4.96, 24.87], [-4.3, 7.48, 24.25], [-5.39, 6.01, 22.68], [-5.75, 8.47, 22.14], [-1.81, 7.98, 33.58], [-2.16, 10.48, 33.55], [-3.23, 8.98, 31.56], [-0.74, 9.48, 31.04], [-4.66, 9.98, 29.47], [-2.16, 10.48, 28.85], [-3.23, 8.98, 26.9], [-0.73, 9.47, 26.84], [-1.84, 8.0, 24.9], [-2.16, 10.48, 24.24], [-3.22, 8.95, 22.68], [-3.62, 11.45, 22.18]], "largest_force_eV_per_A": 0.056}, "notes_on_the_results": {"warnings": ["The joined cell has rearranged, moving an atom of Si in TiSi₂ by 1.3 Å, and another search could end elsewhere."]}, "run_times": ["structure search with the learned potential PET-MAD and D3 (120 atoms): 289 s on 16 vCPUs (AMD EPYC).", "r²SCAN+rVV10 relaxation of a slab in our DFT code, 8 runs (48 to 120 atoms): 29 to 2,010 s each on 16 vCPUs (AMD EPYC).", "r²SCAN+rVV10 single point of a slab in our DFT code, 3 runs (120 atoms): 206 to 531 s each on 60 vCPUs (AMD EPYC, Intel Xeon).", "r²SCAN+rVV10 single point of a slab in our DFT code, 4 runs (48 to 72 atoms): 25 to 98 s each on 16 vCPUs (AMD EPYC, Intel Xeon)."]}